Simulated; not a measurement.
{"formula": "Zr8Fe2Pd", "space_group": "C2/m", "property": "magnetic moments under pressure", "method": {"name": "r²SCAN, from cells of slightly less and more volume with the shape and atoms relaxed, at 0 K", "program": "dft", "known_error": "In our tests of r²SCAN on three strongly magnetic metals, the net moment's fall with pressure was within 12% of the measured one in two of them, but three times too small in YFe₂, and in 29 crystals whose d ln m/d ln V was 1 or more, another meta-GGA found no magnetic order in half, and typically differed by a factor of two in the rest."}, "notes": ["The remaining notes are on the crystal's structure and ground state.", "r²SCAN puts the magnetic metals Cr, Fe and Co too low in energy beside many of their compounds, so one that has been made can seem unstable, most of all where that element is among its competing phases.", "r²SCAN can give a metal moments that are too large, or that the real one lacks, and can choose the wrong order."], "values": {"log_moment_slope_with_log_volume": 5.6, "hydrostatic_bulk_modulus_GPa": 104}, "structure": {"cell": {"a": 16.74, "b": 4.655, "c": 6.065, "beta": 110.62}, "sites": [["Zr", "4i", 0.0953, 0, 0.4862], ["Zr", "4i", 0.1798, 0, 0.0167], ["Zr", "4i", 0.2995, 0, 0.6539], ["Zr", "4i", 0.4691, 0, 0.2286], ["Fe", "4i", 0.3348, 0, 0.2607], ["Pd", "2a", 0, 0, 0]], "relaxed_in": "r²SCAN", "starting_structure": "a calculated one from the Alexandria database"}, "ground_state": {"method": "r²SCAN", "program": "dft", "energy_above_hull_meV_per_atom": 124, "magnetic_order": "antiferromagnetic"}, "notes_on_the_results": {"notes": ["With 2% less and more volume (steps of 0.02 in ln V), and the shape and atoms relaxed, in the same magnetic order, the pressure changes by +2.16 and −2.00 GPa, which is a bulk modulus of 104 GPa. Each 1% of volume changes a by 0.42%, b by 0.20% and c by 0.37%, and the angles too.", "The integral of the spin density's size, which is 0.31 μB per atom, changes by −11.42% when squeezed and by +10.99% when stretched, so d ln m/d ln V is 5.60."]}, "run_times": {"this_property": ["r²SCAN relaxation in a fixed cell, 7 runs (22 atoms, 192 k-points, spin-polarised): from 2.1 min (2 steps) to 9.2 min (6 steps) on 16 vCPUs (Intel Xeon), summing to 45 min."]}}